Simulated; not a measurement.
{"formula": "Fe8Pt", "space_group": "I4/mmm", "property": "phonon-limited electrical resistivity", "method": {"name": "Harmonic phonons and their coupling to each spin's electrons by linear response in PBEsol, without spin–orbit coupling, and then the Boltzmann equation with the spins held in the ground state's order, whose result our own script scales to the converged plasma energies", "program": "dft", "known_error": "It leaves out magnons and disorder of the spins, and in our tests it gave 0.24 to 0.79 times the measured resistivities of seven magnets that are ordered at 300 K, and Fe's current a polarisation of 21%, against 77% measured in a film (arXiv:2412.20531)."}, "notes": ["Its metals are perfectly ordered here, and a real alloy of them may not be. The resistivity is the ordered model's. Scattering by disorder is left out, and can far outweigh the phonons', so the disordered alloy's may be many times higher.", "The mesh of phonons stands for a supercell 15 Å wide.", "The current is shared between the spins by Ziman's formula, as if only phonons scattered, and no collision flipped a spin.", "Magnons and disorder of the spins are left out. They add to the resistivity and mix the two spins' currents, the more so the nearer the ordering temperature is, which isn't calculated here. Spin–orbit coupling, which mixes the spins, is left out too, and may matter with Pt.", "A magnet's phonons are interpolated plainly, with no correction from the mesh for the Fermi surface, which can put λ a fifth or more off.", "These numbers are for spins that are held in order, which can itself make directions differ. If the real crystal orders only below 300 K, or not at all, then at 300 K its current isn't polarised, and any disordered moments may scatter more than the phonons do.", "It's in PBEsol since we don't run r²SCAN's linear response on magnets.", "The remaining notes are on the crystal's structure and ground state.", "r²SCAN puts the magnetic metals Cr, Fe and Co too low in energy beside many of their compounds, so one that has been made can seem unstable, most of all where that element is among its competing phases.", "r²SCAN can give a metal moments that are too large, or that the real one lacks, and can choose the wrong order."], "caution": "Some of these results are doubtful; see the notes after them.", "values": {"resistivity_300K_microohm_cm": 9.1, "current_weighted_mean_free_path_300K_nm": 13, "currents_spin_polarisation_towards_the_majority_percent": 73, "largest_size_of_that_polarisation_along_any_direction_percent": 75, "carriers_by_spin": {"majority": {"plasma_energy_eV": 4.9, "states_at_fermi_level_per_eV_per_atom": 0.56, "electron_phonon_coupling_lambda": 0.23, "transport_electron_phonon_coupling": 0.25}, "minority": {"plasma_energy_eV": 2.6, "states_at_fermi_level_per_eV_per_atom": 0.38, "electron_phonon_coupling_lambda": 0.49, "transport_electron_phonon_coupling": 0.45}}}, "structure": {"cell": {"a": 8.713, "c": 2.902}, "sites": [["Fe", "8h", 0.3283, 0.3283, 0], ["Fe", "8i", 0.3356, 0, 0], ["Pt", "2a", 0, 0, 0]], "relaxed_in": "r²SCAN", "starting_structure": "a calculated one from the Alexandria database"}, "ground_state": {"method": "r²SCAN", "program": "dft", "energy_above_hull_meV_per_atom": 11, "magnetic_order": "ferromagnetic"}, "notes_on_the_results": {"notes": ["The values aren't for the structure given, but for the one to which it relaxes again in PBEsol, where its volume is 4.9% smaller. The moments within its atoms' spheres are 15% below the ground state's, and its net moment is 19.97 μB per formula unit, against the ground state's 22.43.", "Any mean free path isn't scaled to the converged plasma energies, and its convergence wasn't checked. With an eighth of the points on the mesh for the Fermi surface, the resistivity differs by 6%. For any spin that carries much of the current, the full mesh's density of states is within 3% of the converged one. The phonons' own mesh wasn't refined.", "The remaining notes are on the crystal's structure and ground state.", "The crystal lies 11 meV per atom above another structure of this formula, one from our own calculations in space group R-3."]}, "run_times": {"this_property": ["PBEsol single point, 2 runs (9 atoms, spin-polarised): 13 s (81 k-points) and 34 s (768 k-points) on 4 vCPUs (Intel Xeon).", "PBEsol relaxation (9 atoms, 375 k-points, spin-polarised, 7 steps): 14 s on 16 vCPUs (Intel Xeon).", "PBEsol DFPT electron–phonon coupling with its ground state and Boltzmann resistivity (9 atoms, 192 k-points, 24-point q-mesh, 5,184-point fine k- and q-mesh, spin-polarised): 3.1 h on 60 vCPUs (Intel Xeon).", "Together these used 184 vCPU-hours."]}}